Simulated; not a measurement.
{"material": "amorphous AlTaO₄ on Ge", "family": "amorphous insulators on silicon, germanium and other cubic channels", "design": {"channel": "Ge", "host": "Ta", "guest": "Al", "share": 0.5, "nitrogen": 0}, "what": "one periodic stack of amorphous AlTaO₄ and Ge(001), with two interfaces", "formula": "Al22Ta22Ge88O104", "method": "A stack is periodic, with two abrupt interfaces on Ge(001), and has no native oxide, interlayer, hydrogen or fixed charge. The insulator has just enough extra anions to take the electrons of the faces' cut bonds. The insulator was melted and quenched between the faces by the learned potential PET-MAD, with every mass set to 25 u, under restraints that keep the channel whole, its back bonds free of anions, the anions apart and the film unpolarised. Then r²SCAN relaxed it for up to about eight steps at one k-point, with the channel's inner planes held, and lined up the two sides by the potentials at their atoms. The insulator's edges are medians over 6 cells of the glass alone, which PET-MAD quenched and r²SCAN relaxed. They are from PBE0 with 1/ε∞ of exact exchange, in one snapshot of PET-MAD's zero-point and 300 K vibrations. The channel's edges are HSE06's at r²SCAN's lattice, with the valence edge raised as spin–orbit coupling raises r²SCAN's. The code is our DFT code, but for the channel's lattice and spin–orbit shift and the glass's ε∞, which are VASP's.", "check_against_measurements": {"summary": "This method failed its check, against internal photoemission from one group on 12 channels and photoemission from seven groups on silicon. Between channels, a change in the insulator's conduction edge over the channel's valence edge was 0.68 eV off (root mean square), where 0.5 was allowed and predicting no change gives 0.70. A change of insulator was 0.69 eV off for electrons, against 0.64, and 0.87 for holes, against 0.92. Without silica, both were about twice as far off as predicting no change. Against internal photoemission, the conduction edges of insulators other than silica lay 0.5 eV too low on silicon, on average, and 0.5 eV too high on germanium. Barriers for holes were 0.7 eV too high on average, and Al₂O₃'s and HfO₂'s on silicon 0.9 to 2.3 eV too high. Nine of the alloy channels weren't compared, SiGe among them. The channel's gap, which the barrier for electrons subtracts, is unchecked, as are the density, the permittivity and the bonds.", "properties": {}}, "caveats": ["The potential feels no long-range field, and it sets where the ions near the interface end up, and so the interface's dipole. Melting eight pairs again in r²SCAN moved their mean barriers by up to 0.7 eV, and the standard errors leave that out.", "A stack has a gap if r²SCAN gives it over 0.3 eV at its one k-point. The others are averaged in, and the mean is unsound if they are the majority.", "By our own rule, a cell is partly crystallised if its cations' strongest Bragg peak is over half a perfect crystal's. Glassy ones have 0.15 to 0.4 of it, and some lie between.", "The hybrid's gaps of these glasses can miss those of real films by about 2 eV either way. Silica's is 9.9 eV against a measured 8.9 (Afanas'ev and Stesmans, 2000)."], "against_photoemission": "This very pair wasn't compared. In the check's Al₂O₃ on Ge, the insulator's conduction edge over the channel's valence edge is 0.58 eV above one group's measured value, and the barrier for holes is 0.48 eV above what follows from that group's gap of the insulator. This design may miss by another amount.", "this_stack": {"electron_barrier_ev": 2.541, "hole_barrier_ev": 3.202, "r2scan_gap_at_one_k_point_ev": 0.334}, "mean_of_all_stacks": {"electron_barrier_ev": 2.208, "hole_barrier_ev": 3.535, "percent_with_a_gap": 80.0}, "partly_crystallised": false, "strongest_bragg_peak_of_the_cations": 0.202, "mean_atom_of_the_channel_faces": {"bonds_to_insulator_anions": 1.938, "bonds_to_insulator_cations": 0.0, "bonds_along_the_face": 0.0, "share_with_under_four_bonds": 0.062}, "largest_force_left_ev_angstrom": 0.119, "quench_ps": 14.1, "structure_from_learned_potential": {"lattice_angstrom": [[11.361, 0.0, 0.0], [0.0, 11.361, 0.0], [0.0, 0.0, 33.27]], "sites_fractional": [["Ge", 0.0063, 0.0319, 0.4224], ["Ge", 0.223, 0.2209, 0.4325], ["Ge", 0.0218, 0.5176, 0.4268], ["Ge", 0.2171, 0.7479, 0.4305], ["Ge", 0.5352, 0.0302, 0.4372], ["Ge", 0.7337, 0.2638, 0.4274], ["Ge", 0.5339, 0.53, 0.4261], ["Ge", 0.758, 0.7199, 0.43], ["Ge", 0.1334, 0.3718, 0.3874], ["Ge", 0.3769, 0.1192, 0.3908], ["Ge", 0.1196, 0.8839, 0.3838], ["Ge", 0.3747, 0.64, 0.3905], ["Ge", 0.623, 0.3852, 0.3806], ["Ge", 0.8755, 0.1512, 0.3834], ["Ge", 0.6385, 0.8782, 0.393], ["Ge", 0.8838, 0.619, 0.3814], ["Ge", 0.0062, 0.2614, 0.341], ["Ge", 0.2547, 0.0015, 0.3433], ["Ge", 0.0011, 0.7543, 0.3412], ["Ge", 0.2572, 0.5043, 0.3452], ["Ge", 0.4948, 0.2487, 0.3436], ["Ge", 0.754, 0.0054, 0.3449], ["Ge", 0.5053, 0.7583, 0.346], ["Ge", 0.7528, 0.5018, 0.3397], ["Ge", 0.125, 0.125, 0.2988], ["Ge", 0.375, 0.375, 0.2988], ["Ge", 0.125, 0.625, 0.2988], ["Ge", 0.375, 0.875, 0.2988], ["Ge", 0.625, 0.125, 0.2988], ["Ge", 0.875, 0.375, 0.2988], ["Ge", 0.625, 0.625, 0.2988], ["Ge", 0.875, 0.875, 0.2988], ["Ge", 0.0, 0.0, 0.2561], ["Ge", 0.25, 0.25, 0.2561], ["Ge", 0.0, 0.5, 0.2561], ["Ge", 0.25, 0.75, 0.2561], ["Ge", 0.5, 0.0, 0.2561], ["Ge", 0.75, 0.25, 0.2561], ["Ge", 0.5, 0.5, 0.2561], ["Ge", 0.75, 0.75, 0.2561], ["Ge", 0.125, 0.375, 0.2134], ["Ge", 0.375, 0.125, 0.2134], ["Ge", 0.125, 0.875, 0.2134], ["Ge", 0.375, 0.625, 0.2134], ["Ge", 0.625, 0.375, 0.2134], ["Ge", 0.875, 0.125, 0.2134], ["Ge", 0.625, 0.875, 0.2134], ["Ge", 0.875, 0.625, 0.2134], ["Ge", 0.0, 0.25, 0.1707], ["Ge", 0.25, 0.0, 0.1707], ["Ge", 0.0, 0.75, 0.1707], ["Ge", 0.25, 0.5, 0.1707], ["Ge", 0.5, 0.25, 0.1707], ["Ge", 0.75, 0.0, 0.1707], ["Ge", 0.5, 0.75, 0.1707], ["Ge", 0.75, 0.5, 0.1707], ["Ge", 0.125, 0.125, 0.1281], ["Ge", 0.375, 0.375, 0.1281], ["Ge", 0.125, 0.625, 0.1281], ["Ge", 0.375, 0.875, 0.1281], ["Ge", 0.625, 0.125, 0.1281], ["Ge", 0.875, 0.375, 0.1281], ["Ge", 0.625, 0.625, 0.1281], ["Ge", 0.875, 0.875, 0.1281], ["Ge", 0.0028, 0.0031, 0.086], ["Ge", 0.2467, 0.256, 0.081], ["Ge", 0.9994, 0.5041, 0.0836], ["Ge", 0.2529, 0.7424, 0.0852], ["Ge", 0.4928, 0.0098, 0.0888], ["Ge", 0.752, 0.2487, 0.0865], ["Ge", 0.5038, 0.4946, 0.0848], ["Ge", 0.7439, 0.7513, 0.0879], ["Ge", 0.1372, 0.4019, 0.037], ["Ge", 0.3807, 0.1228, 0.0406], ["Ge", 0.1222, 0.8697, 0.0457], ["Ge", 0.3788, 0.6145, 0.0421], ["Ge", 0.6246, 0.3611, 0.0423], ["Ge", 0.8873, 0.1382, 0.0448], ["Ge", 0.6195, 0.8848, 0.0516], ["Ge", 0.8582, 0.6264, 0.0441], ["Ge", 0.9866, 0.2873, 0.0003], ["Ge", 0.2738, 0.9647, 0.0048], ["Ge", 0.9527, 0.7883, 0.0081], ["Ge", 0.2992, 0.4884, 0.9855], ["Ge", 0.5434, 0.2045, 0.9961], ["Ge", 0.7535, 0.0027, 0.0127], ["Ge", 0.4957, 0.7687, 0.0083], ["Ge", 0.7569, 0.4768, 0.0006], ["O", 0.2722, 0.3796, 0.7757], ["O", 0.7355, 0.5316, 0.6192], ["Ta", 0.3445, 0.0214, 0.814], ["O", 0.063, 0.7319, 0.8513], ["Al", 0.4496, 0.8553, 0.712], ["O", 0.1809, 0.892, 0.5594], ["O", 0.8652, 0.6024, 0.5504], ["O", 0.8545, 0.8998, 0.9892], ["O", 0.4975, 0.4466, 0.4708], ["O", 0.0567, 0.6974, 0.5289], ["O", 0.3425, 0.1395, 0.8515], ["O", 0.0664, 0.5644, 0.8062], ["Al", 0.7966, 0.8406, 0.8705], ["O", 0.6645, 0.6486, 0.7781], ["O", 0.777, 0.877, 0.5311], ["O", 0.6365, 0.3955, 0.6904], ["O", 0.6674, 0.818, 0.9023], ["O", 0.6235, 0.4906, 0.5405], ["Ta", 0.2935, 0.002, 0.5938], ["O", 0.0352, 0.395, 0.7493], ["Ta", 0.1602, 0.9209, 0.7222], ["O", 0.7699, 0.2348, 0.6435], ["O", 0.5926, 0.188, 0.5906], ["O", 0.22, 0.0609, 0.7028], ["O", 0.7015, 0.2143, 0.8328], ["O", 0.5655, 0.9586, 0.5701], ["Al", 0.9537, 0.4988, 0.7233], ["Al", 0.8166, 0.9617, 0.7358], ["O", 0.4922, 0.7856, 0.7545], ["O", 0.4385, 0.3564, 0.8674], ["Ta", 0.6582, 0.83, 0.5646], ["Ta", 0.1213, 0.6807, 0.6615], ["O", 0.0538, 0.6271, 0.6144], ["O", 0.0632, 0.5791, 0.6982], ["O", 0.3234, 0.6869, 0.5398], ["O", 0.829, 0.72, 0.8372], ["O", 0.5209, 0.082, 0.8995], ["Al", 0.9763, 0.6907, 0.5756], ["O", 0.7361, 0.8533, 0.7071], ["Al", 0.2005, 0.7747, 0.5253], ["O", 0.4243, 0.852, 0.9073], ["O", 0.7993, 0.3458, 0.5657], ["O", 0.2805, 0.6604, 0.658], ["Al", 0.1461, 0.1405, 0.9347], ["Ta", 0.9838, 0.7236, 0.7947], ["O", 0.0816, 0.8355, 0.6787], ["O", 0.2473, 0.6214, 0.9619], ["Al", 0.8811, 0.8932, 0.493], ["O", 0.0524, 0.5553, 0.8978], ["O", 0.111, 0.1214, 0.45], ["Ta", 0.765, 0.2565, 0.6998], ["Al", 0.621, 0.3845, 0.5018], ["O", 0.2778, 0.6443, 0.8744], ["Ta", 0.0132, 0.9763, 0.574], ["O", 0.571, 0.7163, 0.5377], ["O", 0.9677, 0.3463, 0.8301], ["Al", 0.7153, 0.6123, 0.8274], ["Ta", 0.3168, 0.7169, 0.9206], ["O", 0.4483, 0.0939, 0.7786], ["O", 0.5155, 0.2685, 0.5141], ["O", 0.3548, 0.859, 0.6133], ["Ta", 0.6341, 0.6462, 0.9255], ["O", 0.0942, 0.0577, 0.894], ["O", 0.8185, 0.6522, 0.9205], ["O", 0.4782, 0.9261, 0.8315], ["O", 0.1337, 0.0586, 0.6031], ["O", 0.7388, 0.3426, 0.4726], ["O", 0.6918, 0.0173, 0.7688], ["Al", 0.7559, 0.4961, 0.5702], ["O", 0.8051, 0.3154, 0.7559], ["O", 0.8955, 0.6162, 0.7548], ["Ta", 0.5012, 0.3629, 0.7252], ["O", 0.465, 0.6349, 0.9304], ["Ta", 0.1061, 0.9052, 0.875], ["Ta", 0.9738, 0.69, 0.9134], ["Al", 0.7393, 0.0731, 0.816], ["Al", 0.3593, 0.1153, 0.6868], ["Al", 0.6708, 0.7702, 0.6677], ["O", 0.4338, 0.574, 0.8071], ["O", 0.7125, 0.1256, 0.5331], ["O", 0.6721, 0.5117, 0.9581], ["Al", 0.9388, 0.624, 0.5018], ["O", 0.6121, 0.2118, 0.7246], ["O", 0.9521, 0.4983, 0.4733], ["O", 0.4999, 0.3488, 0.7824], ["O", 0.6338, 0.1493, 0.4377], ["O", 0.2695, 0.2285, 0.9217], ["O", 0.3903, 0.2628, 0.7025], ["O", 0.9949, 0.0021, 0.7407], ["Al", 0.5098, 0.6393, 0.7647], ["O", 0.9946, 0.962, 0.5189], ["O", 0.9563, 0.8341, 0.5937], ["O", 0.1199, 0.6306, 0.4443], ["O", 0.25, 0.9136, 0.8495], ["O", 0.0367, 0.2215, 0.9573], ["O", 0.2062, 0.9983, 0.7787], ["O", 0.3766, 0.0845, 0.5542], ["Al", 0.7678, 0.7142, 0.7415], ["Al", 0.7346, 0.5031, 0.6689], ["O", 0.6142, 0.745, 0.9757], ["Al", 0.5643, 0.0763, 0.7448], ["O", 0.0093, 0.7055, 0.9682], ["O", 0.2967, 0.8404, 0.7141], ["O", 0.8849, 0.1231, 0.8041], ["Ta", 0.0357, 0.0658, 0.7911], ["O", 0.513, 0.7779, 0.6705], ["O", 0.3719, 0.8499, 0.9858], ["Ta", 0.453, 0.5946, 0.5515], ["O", 0.5157, 0.0187, 0.4892], ["O", 0.2355, 0.8174, 0.4762], ["O", 0.6264, 0.612, 0.8705], ["O", 0.8875, 0.9639, 0.4475], ["O", 0.8159, 0.1045, 0.7101], ["Ta", 0.8128, 0.3216, 0.8113], ["O", 0.8564, 0.4242, 0.6907], ["O", 0.0126, 0.9346, 0.825], ["O", 0.4752, 0.0109, 0.7066], ["O", 0.4742, 0.5255, 0.7289], ["O", 0.8605, 0.7394, 0.4746], ["O", 0.1192, 0.2063, 0.8005], ["O", 0.4954, 0.2593, 0.9493], ["O", 0.4613, 0.6172, 0.6057], ["O", 0.8575, 0.8283, 0.7676], ["O", 0.2183, 0.4432, 0.843], ["O", 0.7186, 0.9662, 0.8529], ["Ta", 0.1098, 0.3795, 0.7976], ["O", 0.162, 0.8075, 0.9185], ["O", 0.7222, 0.6409, 0.6939], ["Ta", 0.4159, 0.2225, 0.8992], ["O", 0.0969, 0.7893, 0.7636], ["O", 0.6475, 0.6201, 0.4487], ["O", 0.352, 0.0915, 0.6361], ["Al", 0.4022, 0.7299, 0.6357], ["Al", 0.391, 0.3565, 0.4997], ["O", 0.3755, 0.452, 0.5397], ["Ta", 0.5446, 0.1103, 0.5392], ["O", 0.7032, 0.7923, 0.6171], ["Al", 0.143, 0.5828, 0.8547], ["O", 0.2064, 0.0339, 0.9658], ["O", 0.653, 0.0944, 0.9837], ["O", 0.8696, 0.3808, 0.984], ["O", 0.7555, 0.4656, 0.8249], ["Ta", 0.7596, 0.1988, 0.5848], ["O", 0.8887, 0.084, 0.5875], ["O", 0.9314, 0.8561, 0.897], ["Ta", 0.5466, 0.9292, 0.882], ["Ta", 0.3812, 0.4247, 0.8163], ["O", 0.2776, 0.2905, 0.4754]]}, "structure_after_r2scan": {"lattice_angstrom": [[11.361, 0.0, 0.0], [0.0, 11.361, 0.0], [0.0, 0.0, 33.27]], "sites_fractional": [["Ge", 0.0024, 0.0227, 0.42], ["Ge", 0.2194, 0.2114, 0.4279], ["Ge", 0.0189, 0.5103, 0.4221], ["Ge", 0.2169, 0.7387, 0.4267], ["Ge", 0.5336, 0.0225, 0.4313], ["Ge", 0.731, 0.2557, 0.4225], ["Ge", 0.5311, 0.5224, 0.4227], ["Ge", 0.7549, 0.7123, 0.4261], ["Ge", 0.1318, 0.3655, 0.3851], ["Ge", 0.3737, 0.1108, 0.3882], ["Ge", 0.118, 0.8771, 0.3825], ["Ge", 0.3749, 0.6353, 0.3885], ["Ge", 0.6229, 0.3818, 0.3778], ["Ge", 0.8753, 0.1438, 0.3816], ["Ge", 0.6401, 0.8731, 0.3909], ["Ge", 0.8823, 0.6152, 0.3788], ["Ge", 0.0035, 0.2579, 0.3396], ["Ge", 0.2502, 0.9974, 0.3415], ["Ge", 0.9992, 0.7514, 0.3395], ["Ge", 0.2552, 0.5015, 0.3437], ["Ge", 0.492, 0.2451, 0.3423], ["Ge", 0.7527, 0.0026, 0.3432], ["Ge", 0.5053, 0.7554, 0.3445], ["Ge", 0.751, 0.5002, 0.3377], ["Ge", 0.125, 0.125, 0.2988], ["Ge", 0.375, 0.375, 0.2988], ["Ge", 0.125, 0.625, 0.2988], ["Ge", 0.375, 0.875, 0.2988], ["Ge", 0.625, 0.125, 0.2988], ["Ge", 0.875, 0.375, 0.2988], ["Ge", 0.625, 0.625, 0.2988], ["Ge", 0.875, 0.875, 0.2988], ["Ge", 0.0, 0.0, 0.2561], ["Ge", 0.25, 0.25, 0.2561], ["Ge", 0.0, 0.5, 0.2561], ["Ge", 0.25, 0.75, 0.2561], ["Ge", 0.5, 0.0, 0.2561], ["Ge", 0.75, 0.25, 0.2561], ["Ge", 0.5, 0.5, 0.2561], ["Ge", 0.75, 0.75, 0.2561], ["Ge", 0.125, 0.375, 0.2134], ["Ge", 0.375, 0.125, 0.2134], ["Ge", 0.125, 0.875, 0.2134], ["Ge", 0.375, 0.625, 0.2134], ["Ge", 0.625, 0.375, 0.2134], ["Ge", 0.875, 0.125, 0.2134], ["Ge", 0.625, 0.875, 0.2134], ["Ge", 0.875, 0.625, 0.2134], ["Ge", 0.0, 0.25, 0.1707], ["Ge", 0.25, 0.0, 0.1707], ["Ge", 0.0, 0.75, 0.1707], ["Ge", 0.25, 0.5, 0.1707], ["Ge", 0.5, 0.25, 0.1707], ["Ge", 0.75, 0.0, 0.1707], ["Ge", 0.5, 0.75, 0.1707], ["Ge", 0.75, 0.5, 0.1707], ["Ge", 0.125, 0.125, 0.1281], ["Ge", 0.375, 0.375, 0.1281], ["Ge", 0.125, 0.625, 0.1281], ["Ge", 0.375, 0.875, 0.1281], ["Ge", 0.625, 0.125, 0.1281], ["Ge", 0.875, 0.375, 0.1281], ["Ge", 0.625, 0.625, 0.1281], ["Ge", 0.875, 0.875, 0.1281], ["Ge", 0.0056, 0.0003, 0.0853], ["Ge", 0.254, 0.2493, 0.0812], ["Ge", 0.9974, 0.5054, 0.0836], ["Ge", 0.2474, 0.7476, 0.0854], ["Ge", 0.4958, 0.0058, 0.0878], ["Ge", 0.7511, 0.2485, 0.0859], ["Ge", 0.5077, 0.4882, 0.0846], ["Ge", 0.7457, 0.7473, 0.0873], ["Ge", 0.1234, 0.3805, 0.0383], ["Ge", 0.3825, 0.1137, 0.0376], ["Ge", 0.121, 0.8699, 0.0411], ["Ge", 0.3904, 0.6267, 0.046], ["Ge", 0.6253, 0.3556, 0.0386], ["Ge", 0.8835, 0.1316, 0.0446], ["Ge", 0.6232, 0.8818, 0.0496], ["Ge", 0.8556, 0.6214, 0.0416], ["Ge", 0.9806, 0.2691, 0.9976], ["Ge", 0.2775, 0.9569, 0.9996], ["Ge", 0.948, 0.7833, 0.0058], ["Ge", 0.2522, 0.5269, 0.0036], ["Ge", 0.5432, 0.1949, 0.9927], ["Ge", 0.7543, 0.9987, 0.0093], ["Ge", 0.4995, 0.7686, 0.0058], ["Ge", 0.7624, 0.4665, 0.997], ["O", 0.2614, 0.3497, 0.7723], ["O", 0.7306, 0.5081, 0.6158], ["Ta", 0.3328, 0.0054, 0.8096], ["O", 0.0573, 0.7108, 0.8461], ["Al", 0.44, 0.829, 0.7081], ["O", 0.1775, 0.8713, 0.5556], ["O", 0.8577, 0.5884, 0.5463], ["O", 0.8522, 0.8941, 0.9846], ["O", 0.4957, 0.4356, 0.467], ["O", 0.0502, 0.6822, 0.5246], ["O", 0.335, 0.1254, 0.8466], ["O", 0.055, 0.5397, 0.8025], ["Al", 0.7859, 0.8, 0.8715], ["O", 0.6551, 0.6214, 0.7734], ["O", 0.7724, 0.8578, 0.5274], ["O", 0.6273, 0.3698, 0.6857], ["O", 0.6491, 0.7978, 0.9012], ["O", 0.6227, 0.4742, 0.5363], ["Ta", 0.2944, 0.9812, 0.5883], ["O", 0.0272, 0.3706, 0.746], ["Ta", 0.1513, 0.8954, 0.7176], ["O", 0.763, 0.2133, 0.6395], ["O", 0.5905, 0.1769, 0.5847], ["O", 0.2114, 0.033, 0.6962], ["O", 0.6884, 0.1807, 0.8287], ["O", 0.5648, 0.9433, 0.5651], ["Al", 0.946, 0.4743, 0.7199], ["Al", 0.8061, 0.9367, 0.7315], ["O", 0.4832, 0.7583, 0.7501], ["O", 0.4347, 0.3367, 0.8629], ["Ta", 0.6528, 0.8111, 0.5606], ["Ta", 0.1126, 0.6555, 0.6572], ["O", 0.0442, 0.6077, 0.6098], ["O", 0.0538, 0.5517, 0.6933], ["O", 0.3176, 0.6637, 0.5347], ["O", 0.8197, 0.695, 0.8315], ["O", 0.5096, 0.06, 0.8961], ["Al", 0.9699, 0.6762, 0.5716], ["O", 0.7264, 0.8289, 0.7025], ["Al", 0.1962, 0.7546, 0.5214], ["O", 0.412, 0.8276, 0.8999], ["O", 0.8012, 0.3294, 0.5613], ["O", 0.2716, 0.6387, 0.6514], ["Al", 0.1453, 0.1226, 0.9304], ["Ta", 0.9733, 0.7, 0.7908], ["O", 0.0729, 0.8104, 0.6738], ["O", 0.2376, 0.5988, 0.9585], ["Al", 0.8762, 0.8824, 0.4898], ["O", 0.0457, 0.5387, 0.8946], ["O", 0.1082, 0.1131, 0.446], ["Ta", 0.755, 0.2313, 0.6962], ["Al", 0.6177, 0.3696, 0.4975], ["O", 0.2716, 0.6246, 0.8697], ["Ta", 0.0135, 0.9603, 0.5701], ["O", 0.5635, 0.7011, 0.5327], ["O", 0.9545, 0.3182, 0.8256], ["Al", 0.7072, 0.5857, 0.8226], ["Ta", 0.3138, 0.6959, 0.9155], ["O", 0.4339, 0.0732, 0.7724], ["O", 0.5141, 0.2519, 0.5081], ["O", 0.3563, 0.8354, 0.6058], ["Ta", 0.627, 0.627, 0.9218], ["O", 0.0875, 0.0405, 0.8902], ["O", 0.813, 0.6572, 0.9112], ["O", 0.4693, 0.9122, 0.8262], ["O", 0.1367, 0.0431, 0.5975], ["O", 0.7363, 0.326, 0.4692], ["O", 0.6801, 0.9902, 0.7647], ["Al", 0.7533, 0.4784, 0.5666], ["O", 0.7936, 0.2867, 0.7528], ["O", 0.8859, 0.5916, 0.7505], ["Ta", 0.4904, 0.3372, 0.7201], ["O", 0.4572, 0.6114, 0.926], ["Ta", 0.0969, 0.8885, 0.8707], ["Ta", 0.9776, 0.6775, 0.9112], ["Al", 0.73, 0.0396, 0.8125], ["Al", 0.3515, 0.0888, 0.6823], ["Al", 0.6612, 0.7456, 0.6635], ["O", 0.4221, 0.548, 0.8015], ["O", 0.7134, 0.1081, 0.5289], ["O", 0.6853, 0.4965, 0.9519], ["Al", 0.9307, 0.6118, 0.4979], ["O", 0.6009, 0.1852, 0.7194], ["O", 0.9471, 0.4896, 0.4681], ["O", 0.4908, 0.3244, 0.7774], ["O", 0.6143, 0.153, 0.4242], ["O", 0.2605, 0.2188, 0.9158], ["O", 0.3805, 0.2374, 0.6967], ["O", 0.9863, 0.9786, 0.7353], ["Al", 0.5007, 0.612, 0.7598], ["O", 0.9931, 0.9479, 0.515], ["O", 0.9521, 0.8195, 0.5894], ["O", 0.1209, 0.6198, 0.4382], ["O", 0.2413, 0.8962, 0.845], ["O", 0.0379, 0.1959, 0.9571], ["O", 0.1967, 0.9756, 0.7731], ["O", 0.3753, 0.0638, 0.5481], ["Al", 0.7583, 0.6897, 0.7373], ["Al", 0.7264, 0.4782, 0.6654], ["O", 0.6075, 0.7172, 0.9733], ["Al", 0.5538, 0.0506, 0.7407], ["O", 0.9978, 0.6883, 0.9668], ["O", 0.2871, 0.8128, 0.7095], ["O", 0.8732, 0.0934, 0.7994], ["Ta", 0.0264, 0.0427, 0.7858], ["O", 0.5035, 0.7536, 0.6662], ["O", 0.3732, 0.8378, 0.9814], ["Ta", 0.4493, 0.5754, 0.5473], ["O", 0.5244, 0.0096, 0.4833], ["O", 0.2323, 0.8038, 0.4732], ["O", 0.6215, 0.5924, 0.8665], ["O", 0.881, 0.9569, 0.4448], ["O", 0.8051, 0.0789, 0.7056], ["Ta", 0.7986, 0.2912, 0.8081], ["O", 0.8468, 0.3991, 0.6878], ["O", 0.0088, 0.9125, 0.8202], ["O", 0.466, 0.9842, 0.7022], ["O", 0.4641, 0.4999, 0.7234], ["O", 0.8583, 0.7296, 0.4699], ["O", 0.1098, 0.1815, 0.796], ["O", 0.4887, 0.2433, 0.9456], ["O", 0.4584, 0.5958, 0.6015], ["O", 0.8486, 0.8042, 0.7626], ["O", 0.2086, 0.4232, 0.8388], ["O", 0.7086, 0.9298, 0.8492], ["Ta", 0.099, 0.3559, 0.7947], ["O", 0.1484, 0.7805, 0.9136], ["O", 0.7125, 0.6166, 0.6898], ["Ta", 0.4087, 0.2057, 0.8956], ["O", 0.0858, 0.7641, 0.7588], ["O", 0.6458, 0.6116, 0.4443], ["O", 0.3539, 0.0665, 0.6312], ["Al", 0.395, 0.7077, 0.6307], ["Al", 0.3895, 0.3407, 0.4953], ["O", 0.3754, 0.4315, 0.5363], ["Ta", 0.5445, 0.0956, 0.535], ["O", 0.6948, 0.7699, 0.613], ["Al", 0.1339, 0.5628, 0.8505], ["O", 0.224, 0.0143, 0.9558], ["O", 0.6545, 0.088, 0.9793], ["O", 0.8768, 0.3734, 0.9793], ["O", 0.7401, 0.4366, 0.8201], ["Ta", 0.7601, 0.1833, 0.5806], ["O", 0.89, 0.0703, 0.5829], ["O", 0.9278, 0.8395, 0.8913], ["Ta", 0.5384, 0.911, 0.8765], ["Ta", 0.3722, 0.3987, 0.8118], ["O", 0.2745, 0.2822, 0.4702]]}, "definitions": "The barrier for holes is the channel's valence edge less the insulator's, and that for electrons is the insulator's conduction edge less the channel's. By our own rule, the glass's valence edge passes over one filled level for every 20 anions, which in oxides usually puts it 0.2 to 0.7 eV under the highest, and with nitrogen can put it further. Its conduction edge passes over up to as many empty levels that are spread over fewer than ten atoms.", "run_times": ["r²SCAN and HSE06 on the channel's crystal in our DFT code (8 atoms): 44 s on 16 vCPUs (Intel Xeon).", "melt, quench and vibrations of the glass with PET-MAD, 6 runs (108 atoms): 1,697 to 1,790 s each on 4 vCPUs (AMD EPYC).", "r²SCAN relaxation of the glass in our DFT code, 6 runs (108 atoms): 125 to 575 s each on 16 vCPUs (AMD EPYC).", "levels of the glass in our DFT code, once with HSE06 and twice with dielectric-dependent PBE0, 6 runs (108 atoms): 189 to 618 s each on 16 vCPUs (AMD EPYC, Intel Xeon).", "melt and quench of the insulator on the channel with PET-MAD, 10 runs (236 atoms): 1,163 to 2,434 s each on 16 vCPUs (AMD EPYC).", "r²SCAN relaxation of the stack in our DFT code, 10 runs (236 atoms): 237 to 800 s each on 16 vCPUs (AMD EPYC, Intel Xeon)."]}